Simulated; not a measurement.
{"formula": "SrCaYBiO6", "space_group": "P-1", "property": "orbital make-up of the electronic states", "method": {"name": "r²SCAN, with Löwdin's projections of the states", "program": "our DFT code", "known_error": "In our tests on 61 crystals, our DFT code and VASP agreed within 0.05 eV on a centre and 1 point on a share nine times in ten, but another choice of orbitals often changes a share by 10 to 60% of itself, and typically moves a centre by 0.1 eV, or by 0.3 for an early metal's d and 0.7 for a metal's p."}, "notes": ["Our DFT code projects the states on free atoms' orbitals, made orthogonal by Löwdin's method, and our own script averages over energy, so counts and shares are approximate.", "A shell's centre is the mean energy of the middle 80% of its filled states, over all its element's atoms, and its marks are the means around their 10% and 90% points. Its count includes its share of the bonds, so a formally empty shell has one too.", "What a shell has below the lowest energy that is counted, as in the 2s bands of N, O and F, is left out, so its count can be short.", "Energies are from the valence-band top, and states are counted down to −12 eV, or −17 for Bi 6s. A shell may have gaps between its marks, so its centre is a mean and needn't be a level. Weight in a distant band can pull a mark far out, and the centre too.", "The shares of the highest filled and the lowest empty state are means over any states that are degenerate with them. Those within 0.3 eV can differ, since a flatter band nearby can outweigh that state.", "The rest of the states lies in shells that aren't named, such as most elements' outer s, or in no orbital, as between the atoms. Most metals' empty p shells aren't projected on, so their neighbours' counts and shares take in part of that weight.", "The empty d shells of Sr and Ca are projected on for the shares, and not for the counts.", "The d shells of Sr, Ca and Y are wide enough to take in part of the neighbours' states, so their weight in the filled states can be too high.", "These states are calculated without spin–orbit coupling, which would split Bi 6p.", "The remaining notes are on the crystal's structure and ground state.", "The gap in r²SCAN is typically 20 to 30% too narrow, by our tests."], "caution": "The crystal's structure or ground state is in some doubt; see the notes after the results.", "structure": {"cell": {"a": 5.788, "b": 5.964, "c": 8.309, "alpha": 90.01, "beta": 89.86, "gamma": 89.89}, "sites": [["Sr", "2i", 0.0106, 0.5501, 0.2491], ["Ca", "2i", 0.4864, 0.0485, 0.2502], ["Y", "1a", 0, 0, 0], ["Y", "1h", 0.5, 0.5, 0.5], ["Bi", "1b", 0, 0, 0.5], ["Bi", "1e", 0.5, 0.5, 0], ["O", "2i", 0.1164, 0.0294, 0.7406], ["O", "2i", 0.1903, 0.2895, 0.4474], ["O", "2i", 0.2052, 0.3071, 0.045], ["O", "2i", 0.294, 0.8091, 0.4384], ["O", "2i", 0.3154, 0.7948, 0.063], ["O", "2i", 0.4062, 0.5585, 0.7589]], "relaxed_in": "r²SCAN", "starting_structure": "a calculated one from the Materials Project"}, "values": {"filled_shells": {"Y 4d": {"electrons_per_atom": 1.3, "centre_eV": -1.93, "lower_mark_eV": -3.6, "upper_mark_eV": -0.8}, "Bi 6s": {"electrons_per_atom": 1.0, "centre_eV": -8.01, "lower_mark_eV": -8.5, "upper_mark_eV": -7.9}, "Bi 6p": {"electrons_per_atom": 1.1, "centre_eV": -3.4, "lower_mark_eV": -3.7, "upper_mark_eV": -2.8}, "O 2p": {"electrons_per_atom": 5.1, "centre_eV": -1.27, "lower_mark_eV": -3.4, "upper_mark_eV": -0.3}}, "shares_within_0.3_eV_of_the_valence_band_top_percent": {"O 2p": 95, "Sr 4d": 1, "Ca 3d": 1, "Y 4d": 1, "the rest": 2}, "shares_within_0.3_eV_of_the_conduction_band_bottom_percent": {"O 2p": 44, "Bi 6s": 32, "Y 4d": 14, "Ca 3d": 1, "Sr 4d": 1, "the rest": 8}, "shares_of_the_highest_filled_state_percent": {"O 2p": 97, "Ca 3d": 1, "the rest": 2}, "shares_of_the_lowest_empty_state_percent": {"O 2p": 40, "Bi 6s": 32, "Y 4d": 17, "Ca 3d": 2, "Sr 4d": 1, "the rest": 8}}, "ground_state": {"method": "r²SCAN", "program": "our DFT code", "energy_above_hull_meV_per_atom": 3, "magnetic_order": "none"}, "notes_on_the_results": {"notes": ["The remaining notes are on the crystal's structure and ground state.", "Learned potentials relaxed some other structures of this formula and put them higher, and DFT didn't calculate them, so one may still be lower."]}, "run_times": {"this_property": ["Our DFT code, r²SCAN single point with density of states, 2 runs (20 atoms, 75 k-points, 700-point k-mesh for the density of states): 54 to 62 s each on 16 vCPUs (AMD EPYC).", "Of these, the runs added for the analysis of the shells (methods run: r²SCAN) used 17 vCPU-minutes.", "Of these, the runs added for the analysis of the band edges (methods run: r²SCAN) used 14 vCPU-minutes.", "A calculation may also rest on runs that weren't added for it."]}}